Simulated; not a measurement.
{"formula": "RhV2Se4", "space_group": "C2/m", "property": "altermagnetism and spin splitting", "method": {"name": "r²SCAN", "program": "dft", "known_error": "Its classing of a given order agreed with a second analysis for all 137 antiferromagnets in our tests, so it is as sure as the calculated order and structure."}, "notes": ["In the calculated order, spins are opposed in half of the V–V pairs at 3.17 Å and in all at 3.59 Å. The real crystal's pattern can be another.", "The remaining notes are on the crystal's structure and ground state.", "Without a U, r²SCAN can turn an insulating sulfide or selenide with moments into a metal, as r²SCAN did GaV₄S₈ in our tests, though most such metals had no gap in HSE06 either.", "r²SCAN can give a metal moments that are too large, or that the real one lacks, and can choose the wrong order."], "caution": "The crystal's structure or ground state is in some doubt; see the notes after the results.", "values": {"is_altermagnet": false, "largest_spin_moment_within_a_sphere_μB": 1.82}, "structure": {"cell": {"a": 12.921, "b": 3.592, "c": 6.288, "beta": 116.13}, "sites": [["Rh", "2a", 0, 0, 0], ["V", "4i", 0.2613, 0, 0.3037], ["Se", "4i", 0.1099, 0, 0.4436], ["Se", "4i", 0.365, 0, 0.0223]], "relaxed_in": "r²SCAN", "starting_structure": "a calculated one, made by putting other elements into a structure from the Materials Project or the Crystallography Open Database and relaxing it with the learned potential PET-OMat"}, "ground_state": {"method": "r²SCAN", "program": "dft", "energy_above_hull_meV_per_atom": 42, "magnetic_order": "antiferromagnetic"}, "notes_on_the_results": {"notes": ["It isn't an altermagnet, since a translation takes one spin's atoms to the other's, which makes the two spins' bands the same at every k-point. None of the orders that were searched is one.", "The remaining notes are on the crystal's structure and ground state.", "In its magnetic order, a distortion strains the crystal by up to 0.3% and shifts atoms by up to 0.04 Å, which is averaged out in the structure that is given."]}}